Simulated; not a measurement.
{"formula": "Hf6InN", "space_group": "R-3", "property": "surface energy and work function", "of": {"face": "(1 0 -1 1)", "termination": "half a plane of In, with Hf at 0.87 Å beneath it as cut"}, "method": {"name": "r²SCAN on a slab", "program": "dft", "known_error": "In our r²SCAN tests, work functions were 0.2 eV too low on average and up to 0.7 (37 faces of 16 crystals), and five elements' mean surface energies within 21% of measurement; compounds' are untested."}, "notes": ["The surface stress is rough: in our test on one face of a metal, it went from 0.8 to 1.9 N/m with the mesh and the thickness.", "The cut leaves half of one plane on each side, and a face that ends in a whole plane can have very different values.", "The cut breaks 23.5 Hf–Hf (3.04 to 3.56 Å) and 20.1 Hf–In (3.10 to 3.19 Å) bonds per nm², for the two new faces together.", "The slab is bare and stoichiometric. A learned potential (PET-OMat) chose its cut and starting positions, from which r²SCAN relaxed it. A reconstruction may have been missed, and no other thickness was tried.", "The values leave out spin–orbit coupling."], "structure": {"cell": {"a": 8.468, "c": 7.592}, "sites": [["Hf", "18f", 0.0723, 0.2483, 0.6601], ["In", "3a", 0, 0, 0], ["N", "3b", 0, 0, 0.5]], "relaxed_in": "r²SCAN", "starting_structure": "a calculated one from the Alexandria database", "slab": {"atoms": 48, "thickness_A": 15.8, "surface_cell": {"a": 5.51, "b": 11.01, "gamma": 79.5}}}, "values": {"surface_energy_J_per_m2": 1.95, "work_function_eV": 3.77, "tensile_surface_stress_averaged_over_directions_N_per_m": 1.5, "outer_atoms_move_out_from_slab_middle_A": {"In": -0.17}}, "ground_state": {"method": "r²SCAN", "program": "dft", "energy_above_hull_meV_per_atom": 67, "magnetic_order": "none"}, "notes_on_the_results": {"notes": ["Another cut of this face gives 1.96 J/m², as the mean of its two sides."]}, "run_times": {"this_property": ["The learned potential PET-OMat, first guess at the structure, which DFT may not use (8 atoms): 10 s on 4 vCPUs (AMD EPYC).", "The learned potential PET-OMat, screening and relaxations of candidate slabs, 4 runs (at most 112 atoms): from 27 s (1 face) to 4.1 min (14 faces) on 16 vCPUs, summing to 5.5 min.", "r²SCAN relaxation in a fixed cell, 4 runs (cell with vacuum): from 2.5 min (24 atoms, 42 k-points, 6 steps) to 4.6 min (48 atoms, 28 k-points, 7 steps) on 16 vCPUs (Intel Xeon), summing to 14 min.", "r²SCAN single point, 7 runs: from 28 s (8 atoms, 1,300 k-points) to 4.5 min (24 atoms, 100 k-points, cell with vacuum) on 16 vCPUs, summing to 15 min.", "r²SCAN single point (8 atoms, 1,392 k-points): 2.5 min on 4 vCPUs (Intel Xeon 6975P-C).", "Together these used 9.2 vCPU-hours.", "These runs were for 4 cuts of its faces together."]}}